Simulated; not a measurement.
{"formula": "CeP5", "space_group": "P2_1/m", "property": "lattice thermal conductivity", "of": {"temperature_K": 600}, "method": {"name": "the phonons' Boltzmann equation by relaxation times, with three-phonon and isotope scattering but none by electrons or spins, and wave-like tunnelling between branches, on forces from r²SCAN", "program": "The DFT code and phono3py 4.13, with our own scripts for the force constants", "known_error": "In our tests near 300 K, some in PBEsol, crystals that were too anharmonic for this method or had imaginary modes came out at 0.3 to 4 times the measured value."}, "notes": ["An element's sites are numbered in the order in which the structure lists them.", "The supercells' electrons are smeared by 0.2 eV, which weakens any anomaly that comes from the Fermi surface.", "Wavevectors q are in the reciprocal axes of the conventional cell.", "The remaining notes are on the crystal's structure and ground state.", "The measured crystal that matches it was made under high pressure, and may be only metastable at normal pressure.", "r²SCAN leaves the 4f electron of trivalent Ce at the Fermi level, which can make an insulator a metal. A partly filled 4f shell has several states in r²SCAN, and a calculation can end in one that is up to 0.1 eV per atom above the lowest.", "In our tests on intermetallic compounds and pnictides of trivalent Ce, HSE06 closed so narrow a gap in about half, and widened it in most others. So the gap in r²SCAN can be too wide as well as too narrow, and the crystal may be a metal.", "r²SCAN can choose the wrong magnetic order, or give one to a crystal that really has none."], "caution": "Some of these results are doubtful; see the notes after them.", "structure": {"cell": {"a": 4.924, "b": 9.637, "c": 5.545, "beta": 105.11}, "sites": [["Ce", "2e", 0.0347, 0.25, 0.3712], ["P", "2e", 0.2895, 0.25, 0.9264], ["P", "4f", 0.2937, 0.5402, 0.3914], ["P", "4f", 0.3803, 0.5905, 0.0377]], "relaxed_in": "r²SCAN", "starting_structure": "a measured one from the Crystallography Open Database"}, "values": {"conductivity_W_per_m_K": null}, "ground_state": {"method": "r²SCAN", "program": "dft", "energy_above_hull_meV_per_atom": 0, "magnetic_order": "antiferromagnetic", "kind_of_order_is_decided_in_this_method": false}, "notes_on_the_results": {"notes": ["The conductivity isn't settled, since the fitted force constants give imaginary phonons, among them one of 12i cm⁻¹ at q = (1/2, 0, 0) (in the Brillouin zone of P2_1/m), with 55% of its kinetic energy on Ce and 45% on P (29% on P2 and 11% on P3), so the crystal may be unstable at 0 K in this method, though the error from the fit or the k-points can be as large in a soft mode.", "With the imaginary modes simply left out, phono3py gives 1.2 W/(m K) at 600 K, as a mean over directions, with principal values from 0.45 to 1.7. That is by relaxation times and tunnelling, and without four-phonon scattering. It may be far off, and counts as no value. In our test in DFT, five real crystals with modes of up to 110i cm⁻¹ came out at 0.3 to 1.9 times their measured conductivities.", "The forces are those of the antiferromagnetic state that was calculated, at 0 K. Its spins then have less symmetry than the crystal, so the fit averages the force constants over their domains, and misses the harmonic forces by 1.7%. Heat that the spins carry is left out, and so is their scattering of phonons. That scattering would lower the lattice's part, above all where the spins are disordered. In r²SCAN the crystal has no gap, or one of under 0.1 eV. Heat that electrons carry, which is most of a good metal's, is left out, and so is their scattering of phonons. In our test, InAs, InSb and black phosphorus, whose calculated gaps are under 0.1 eV, came within 13% of their measured conductivities. Cu, TiC and θ-TaN came within 15% of the lattice's part in published calculations that have that scattering, but W was 4 times as high. Al was about 2 to 3.5 times as high as published even without it. TiN, HfN, TaC and NbC, which were checked for their high values, were 4 to 9 times as high as published lattice parts.", "Its stability wasn't tested further by a spectrum from frozen waves.", "The remaining notes are on the crystal's structure and ground state.", "The magnetic order is undecided, since the lowest states are too close to rank with confidence."]}, "run_times": {"this_property": ["Drawing of randomly displaced supercells: 3 s on 4 vCPUs (Intel Xeon).", "r²SCAN single point, 62 runs (spin-polarised): from 2.5 min (72 atoms, 15 k-points) to 31 min (120 atoms, 12 k-points) on 16 vCPUs, summing to 9.4 h.", "phono3py, harmonic phonons, after a fit of force constants to given forces (12 atoms, 847 q-points): 60 s on 16 vCPUs (Intel Xeon).", "phono3py, phonon Boltzmann transport by relaxation times with three-phonon scattering, after a fit of force constants to given forces (12 atoms, 847 q-points): 5.5 min on 16 vCPUs (Intel Xeon).", "Together these used 152 vCPU-hours."]}}